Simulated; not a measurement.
{"formula": "K2B4O5(OH)4·H2O", "space_group": "P-1", "property": "orbital make-up of the electronic states", "method": {"name": "r²SCAN, with Löwdin's projections of the states", "program": "our DFT code", "known_error": "In our tests on 61 crystals, our DFT code and VASP agreed within 0.05 eV on a centre and 1 point on a share nine times in ten, but another choice of orbitals often changes a share by 10 to 60% of itself, and typically moves a centre by 0.1 eV, or by 0.3 for an early metal's d and 0.7 for a metal's p."}, "notes": ["Our DFT code projects the states on free atoms' orbitals, made orthogonal by Löwdin's method, and our own script averages over energy, so counts and shares are approximate.", "A shell's centre is the mean energy of the middle 80% of its filled states, over all its element's atoms, and its marks are the means around their 10% and 90% points. Its count includes its share of the bonds, so a formally empty shell has one too.", "What a shell has below the lowest energy that is counted, as in the 2s bands of N, O and F, is left out, so its count can be short.", "Energies are from the valence-band top, and states are counted down to −12 eV, or −17 for K 3p. A shell may have gaps between its marks, so its centre is a mean and needn't be a level. Weight in a distant band can pull a mark far out, and the centre too.", "The shares of the highest filled and the lowest empty state are means over any states that are degenerate with them. Those within 0.3 eV can differ, since a flatter band nearby can outweigh that state.", "The remaining notes are on the crystal's structure and ground state.", "The gap in r²SCAN is typically 20 to 30% too narrow, by our tests."], "caution": "Some of these results are doubtful; see the notes after them.", "values": {"filled_shells": {"K 3p": {"electrons_per_atom": 6.0, "centre_eV": -10.92, "lower_mark_eV": -11.0, "upper_mark_eV": -10.8}, "H 1s": {"electrons_per_atom": 0.4, "centre_eV": -6.11, "lower_mark_eV": -7.8, "upper_mark_eV": -3.4}, "B 2p": {"electrons_per_atom": 1.1, "centre_eV": -4.75, "lower_mark_eV": -7.2, "upper_mark_eV": -2.3}, "O 2p": {"electrons_per_atom": 5.0, "centre_eV": -2.87, "lower_mark_eV": -7.0, "upper_mark_eV": -0.4}}, "shares_within_0.3_eV_of_the_valence_band_top_percent": {"O 2p": 98, "B 2p": 1, "the rest": 1}, "shares_within_0.3_eV_of_the_conduction_band_bottom_percent": {"H 1s": 12, "O 2p": 3, "B 2p": 2, "the rest": 83}, "shares_of_the_highest_filled_state_percent": {"O 2p": 98, "B 2p": 1, "the rest": 1}, "shares_of_the_lowest_empty_state_percent": {"H 1s": 12, "O 2p": 2, "B 2p": 1, "the rest": 85}}, "structure": {"cell": {"a": 7.136, "b": 7.817, "c": 8.952, "alpha": 68.41, "beta": 87.21, "gamma": 74.48}, "sites": [["K", "2i", 0.0923, 0.1206, 0.2012], ["K", "2i", 0.2058, 0.5947, 0.1979], ["H", "2i", 0.0989, 0.7661, 0.505], ["H", "2i", 0.3502, 0.6601, 0.8337], ["H", "2i", 0.3676, 0.9196, 0.0624], ["H", "2i", 0.3662, 0.6426, 0.5208], ["H", "2i", 0.4415, 0.2219, 0.3579], ["H", "2i", 0.4933, 0.1082, 0.2395], ["B", "2i", 0.1528, 0.2332, 0.5693], ["B", "2i", 0.2616, 0.1152, 0.8528], ["B", "2i", 0.2917, 0.4335, 0.8254], ["B", "2i", 0.4625, 0.2655, 0.6496], ["O", "2i", 0.0202, 0.2624, 0.4482], ["O", "2i", 0.1171, 0.1437, 0.7257], ["O", "2i", 0.2047, 0.2902, 0.8969], ["O", "2i", 0.2561, 0.9469, 0.9896], ["O", "2i", 0.2586, 0.582, 0.8804], ["O", "2i", 0.3137, 0.2974, 0.5229], ["O", "2i", 0.3475, 0.7518, 0.4183], ["O", "2i", 0.4123, 0.4344, 0.7007], ["O", "2i", 0.4577, 0.0978, 0.7891], ["O", "2i", 0.4556, 0.2373, 0.2453]], "relaxed_in": "r²SCAN", "starting_structure": "a measured one from the Crystallography Open Database"}, "ground_state": {"method": "r²SCAN", "program": "our DFT code", "energy_above_hull_meV_per_atom": 0, "magnetic_order": "none"}, "notes_on_the_results": {"notes": ["The highest energy at which K 3p holds most of the states is −10.81 eV, and the next band begins 2.50 eV above that.", "The rest of the states lies in shells that aren't named, such as most elements' outer s, or in no orbital, as between the atoms. At the conduction-band bottom it is so large that the named shells are a poor description. Most metals' empty p shells aren't projected on, so their neighbours' counts and shares take in part of that weight."]}, "run_times": {"this_property": ["Our DFT code, r²SCAN single point with density of states (44 atoms, 48 k-points, 448-point k-mesh for the density of states): 75 s on 16 vCPUs (AMD EPYC)."]}}